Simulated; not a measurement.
{"material": "amorphous Ta₀.₆Sm₀.₄O₂.₁ on GaN", "family": "amorphous insulators on GaN and silicon carbide", "design": {"channel": "GaN", "host": "Ta", "guest": "Sm", "share": 0.4, "nitrogen": 0}, "what": "one periodic stack of amorphous Ta₀.₆Sm₀.₄O₂.₁ and GaN(0001), with two interfaces", "formula": "Ga120Sm13Ta19H18N120O76", "method": "Quenched from the melt with the learned potential PET-MAD, and partly relaxed in r²SCAN (our DFT code) with the channel's inner planes held. The barriers use this stack's line-up, HSE06 edges for the channel, and dielectric-dependent PBE0 edges for the vibrating glass. The channel is two mirrored halves, whose backs are capped with hydrogen and face each other across a gap.", "check_against_measurements": {"summary": "Barriers for holes were compared with 18 photoemission values from three groups, mostly of simple oxides on GaN. A change of insulator within one group's values was 0.63 eV off, against 1.03 eV for predicting no change, but among the metal oxides alone it was hardly better than predicting no change. Barriers for electrons failed the same check (1.6 eV off, no better than no change), and oxynitrides, the interface's own dipole and the other properties are unchecked.", "properties": {"barrier for holes": {"bar": "missed, with an error in a change of 0.63 eV, where 0.5 was allowed and predicting no change gives 1.03", "least_change_taken_as_resolved": "0.65 eV"}}, "failed": {"barrier for electrons": "an error in a change of 1.63 eV, against a bar of 0.50 and 1.60 for predicting no change"}}, "known_limit": "Against 12 measured cases on GaN and SiC, ten of this method's conduction edges were within about 0.8 eV, as often high as low. MgO's was about 3 eV too low, and that of an oxide of Al and Ti 1.5 eV too high. So a change in the barrier for electrons between insulators was no better than predicting none. Where our DFT code holds a lanthanide's 4f shell in the core, it uses pslibrary's PAW files with an added f projector. That projector was set by agreement with VASP, so a repeat in VASP isn't wholly independent.", "caveats": ["The learned potential treated Sm as Y. DFT has Sm with its 4f shell in the core, so the edges leave out any 4f levels.", "By our own rule, a cell is partly crystallised if its cations' strongest Bragg peak is over half a perfect crystal's. Glassy ones have 0.15 to 0.4 of it, and some lie between.", "The hybrid's gaps of these glasses can miss those of real films by about 2 eV either way. Silica's is 9.9 eV against a measured 8.9 (Afanas'ev and Stesmans, 2000), and MgO's barriers on GaN are 2.3 eV for holes and 0.1 for electrons, against a measured 1.2 and 2.8 (Supardan and colleagues, 2019)."], "against_photoemission": "This very pair wasn't compared. In the check's Ta₂O₅ on GaN, the insulator's conduction edge over the channel's valence edge is 0.78 eV above one group's measured value, and the barrier for holes is 0.44 eV above one group's measured value. This design may miss by another amount.", "quench_ps": 13.8, "partly_crystallised": false, "strongest_bragg_peak_of_the_cations": 0.337, "barriers_ev": {"electrons": 1.978, "holes": 0.641}, "r2scan_gap_at_one_k_point_ev": 2.002, "largest_force_left_ev_angstrom": 0.036, "structure_from_learned_potential": {"lattice_angstrom": [[9.567, 5.524, 0.0], [-9.567, 5.524, 0.0], [0.0, 0.0, 45.668]], "sites_fractional": [["Ga", 0.9963, 0.4978, 0.6137], ["Ga", 0.1678, 0.8318, 0.6137], ["Ga", 0.999, 0.0023, 0.6173], ["Ga", 0.1667, 0.338, 0.6124], ["Ga", 0.3401, 0.6696, 0.6154], ["Ga", 0.3324, 0.1663, 0.6145], ["Ga", 0.5013, 0.4957, 0.6142], ["Ga", 0.6671, 0.8346, 0.6133], ["Ga", 0.5056, 0.0036, 0.6132], ["Ga", 0.6666, 0.3351, 0.6127], ["Ga", 0.8325, 0.6669, 0.6148], ["Ga", 0.839, 0.1686, 0.6123], ["N", 0.1692, 0.6644, 0.601], ["N", 0.3346, 0.9998, 0.6012], ["N", 0.1649, 0.1663, 0.6015], ["N", 0.3371, 0.502, 0.6005], ["N", 0.5015, 0.8355, 0.5994], ["N", 0.498, 0.3294, 0.5992], ["N", 0.6662, 0.6658, 0.6009], ["N", 0.8359, 0.9995, 0.6], ["N", 0.6713, 0.1701, 0.5998], ["N", 0.8317, 0.5023, 0.5995], ["N", 0.0011, 0.8371, 0.6016], ["N", 0.0017, 0.3375, 0.5986], ["Ga", 0.1674, 0.6659, 0.5579], ["Ga", 0.3336, 0.0001, 0.5577], ["Ga", 0.1659, 0.1658, 0.558], ["Ga", 0.3343, 0.5009, 0.5576], ["Ga", 0.4999, 0.8332, 0.5572], ["Ga", 0.4996, 0.3329, 0.5571], ["Ga", 0.6667, 0.6663, 0.5578], ["Ga", 0.8342, 0.9997, 0.5574], ["Ga", 0.6674, 0.1672, 0.5571], ["Ga", 0.8331, 0.5005, 0.5572], ["Ga", 0.9998, 0.8343, 0.5582], ["Ga", 0.0003, 0.3343, 0.5566], ["N", 0.0, 0.5, 0.5435], ["N", 0.1667, 0.8333, 0.5435], ["N", 0.0, 0.0, 0.5435], ["N", 0.1667, 0.3333, 0.5435], ["N", 0.3333, 0.6667, 0.5435], ["N", 0.3333, 0.1667, 0.5435], ["N", 0.5, 0.5, 0.5435], ["N", 0.6667, 0.8333, 0.5435], ["N", 0.5, 0.0, 0.5435], ["N", 0.6667, 0.3333, 0.5435], ["N", 0.8333, 0.6667, 0.5435], ["N", 0.8333, 0.1667, 0.5435], ["Ga", 0.0, 0.5, 0.5006], ["Ga", 0.1667, 0.8333, 0.5006], ["Ga", 0.0, 0.0, 0.5006], ["Ga", 0.1667, 0.3333, 0.5006], ["Ga", 0.3333, 0.6667, 0.5006], ["Ga", 0.3333, 0.1667, 0.5006], ["Ga", 0.5, 0.5, 0.5006], ["Ga", 0.6667, 0.8333, 0.5006], ["Ga", 0.5, 0.0, 0.5006], ["Ga", 0.6667, 0.3333, 0.5006], ["Ga", 0.8333, 0.6667, 0.5006], ["Ga", 0.8333, 0.1667, 0.5006], ["N", 0.1667, 0.6667, 0.4866], ["N", 0.3333, 1.0, 0.4866], ["N", 0.1667, 0.1667, 0.4866], ["N", 0.3333, 0.5, 0.4866], ["N", 0.5, 0.8333, 0.4866], ["N", 0.5, 0.3333, 0.4866], ["N", 0.6667, 0.6667, 0.4866], ["N", 0.8333, 1.0, 0.4866], ["N", 0.6667, 0.1667, 0.4866], ["N", 0.8333, 0.5, 0.4866], ["N", 0.0, 0.8333, 0.4866], ["N", 1.0, 0.3333, 0.4866], ["Ga", 0.1667, 0.6667, 0.4438], ["Ga", 0.3333, 1.0, 0.4438], ["Ga", 0.1667, 0.1667, 0.4438], ["Ga", 0.3333, 0.5, 0.4438], ["Ga", 0.5, 0.8333, 0.4438], ["Ga", 0.5, 0.3333, 0.4438], ["Ga", 0.6667, 0.6667, 0.4438], ["Ga", 0.8333, 1.0, 0.4438], ["Ga", 0.6667, 0.1667, 0.4438], ["Ga", 0.8333, 0.5, 0.4438], ["Ga", 0.0, 0.8333, 0.4438], ["Ga", 1.0, 0.3333, 0.4438], ["N", 0.0, 0.5, 0.4298], ["N", 0.1667, 0.8333, 0.4298], ["N", 0.0, 0.0, 0.4298], ["N", 0.1667, 0.3333, 0.4298], ["N", 0.3333, 0.6667, 0.4298], ["N", 0.3333, 0.1667, 0.4298], ["N", 0.5, 0.5, 0.4298], ["N", 0.6667, 0.8333, 0.4298], ["N", 0.5, 0.0, 0.4298], ["N", 0.6667, 0.3333, 0.4298], ["N", 0.8333, 0.6667, 0.4298], ["N", 0.8333, 0.1667, 0.4298], ["Ga", 0.0, 0.5, 0.3869], ["Ga", 0.1667, 0.8333, 0.3869], ["Ga", 0.0, 0.0, 0.3869], ["Ga", 0.1667, 0.3333, 0.3869], ["Ga", 0.3333, 0.6667, 0.3869], ["Ga", 0.3333, 0.1667, 0.3869], ["Ga", 0.5, 0.5, 0.3869], ["Ga", 0.6667, 0.8333, 0.3869], ["Ga", 0.5, 0.0, 0.3869], ["Ga", 0.6667, 0.3333, 0.3869], ["Ga", 0.8333, 0.6667, 0.3869], ["Ga", 0.8333, 0.1667, 0.3869], ["N", 0.1667, 0.6667, 0.3729], ["N", 0.3333, 1.0, 0.3729], ["N", 0.1667, 0.1667, 0.3729], ["N", 0.3333, 0.5, 0.3729], ["N", 0.5, 0.8333, 0.3729], ["N", 0.5, 0.3333, 0.3729], ["N", 0.6667, 0.6667, 0.3729], ["N", 0.8333, 1.0, 0.3729], ["N", 0.6667, 0.1667, 0.3729], ["N", 0.8333, 0.5, 0.3729], ["N", 0.0, 0.8333, 0.3729], ["N", 1.0, 0.3333, 0.3729], ["H", 0.3333, 1.0, 0.3505], ["H", 0.1667, 0.1667, 0.3505], ["H", 0.3333, 0.5, 0.3505], ["H", 0.5, 0.8333, 0.3505], ["H", 0.6667, 0.6667, 0.3505], ["H", 0.6667, 0.1667, 0.3505], ["H", 0.8333, 0.5, 0.3505], ["H", 0.0, 0.8333, 0.3505], ["H", 1.0, 0.3333, 0.3505], ["Ga", 0.0015, 0.5018, 0.9999], ["Ga", 0.168, 0.833, 0.0069], ["Ga", 0.0022, 0.0028, 0.0062], ["Ga", 0.1711, 0.3355, 0.9962], ["Ga", 0.3377, 0.6654, 0.9963], ["Ga", 0.3356, 0.1655, 0.9991], ["Ga", 0.4971, 0.4962, 0.9997], ["Ga", 0.6704, 0.8406, 0.9992], ["Ga", 0.5034, 0.0009, 0.0071], ["Ga", 0.669, 0.3411, 0.0012], ["Ga", 0.8261, 0.6672, 0.996], ["Ga", 0.8375, 0.174, 0.9994], ["N", 0.171, 0.6677, 0.0133], ["N", 0.3349, 0.999, 0.0153], ["N", 0.1693, 0.1689, 0.0138], ["N", 0.3322, 0.4998, 0.0137], ["N", 0.4993, 0.8325, 0.0142], ["N", 0.4991, 0.3311, 0.0148], ["N", 0.6626, 0.6693, 0.0138], ["N", 0.8368, 0.006, 0.0141], ["N", 0.668, 0.1701, 0.0145], ["N", 0.8389, 0.5103, 0.0142], ["N", 0.0005, 0.8338, 0.0134], ["N", 0.0054, 0.3362, 0.0137], ["Ga", 0.1677, 0.6644, 0.0569], ["Ga", 0.3338, 0.0016, 0.0586], ["Ga", 0.1686, 0.1696, 0.0569], ["Ga", 0.3332, 0.4996, 0.0559], ["Ga", 0.4992, 0.8305, 0.0572], ["Ga", 0.5003, 0.334, 0.0569], ["Ga", 0.6656, 0.6662, 0.056], ["Ga", 0.832, 0.0006, 0.0574], ["Ga", 0.6686, 0.1691, 0.0576], ["Ga", 0.8348, 0.5024, 0.0565], ["Ga", 0.9976, 0.8313, 0.0577], ["Ga", 0.002, 0.3339, 0.0562], ["N", 0.0, 0.5, 0.0709], ["N", 0.1667, 0.8333, 0.0709], ["N", 0.0, 0.0, 0.0709], ["N", 0.1667, 0.3333, 0.0709], ["N", 0.3333, 0.6667, 0.0709], ["N", 0.3333, 0.1667, 0.0709], ["N", 0.5, 0.5, 0.0709], ["N", 0.6667, 0.8333, 0.0709], ["N", 0.5, 0.0, 0.0709], ["N", 0.6667, 0.3333, 0.0709], ["N", 0.8333, 0.6667, 0.0709], ["N", 0.8333, 0.1667, 0.0709], ["Ga", 0.0, 0.5, 0.1137], ["Ga", 0.1667, 0.8333, 0.1137], ["Ga", 0.0, 0.0, 0.1137], ["Ga", 0.1667, 0.3333, 0.1137], ["Ga", 0.3333, 0.6667, 0.1137], ["Ga", 0.3333, 0.1667, 0.1137], ["Ga", 0.5, 0.5, 0.1137], ["Ga", 0.6667, 0.8333, 0.1137], ["Ga", 0.5, 0.0, 0.1137], ["Ga", 0.6667, 0.3333, 0.1137], ["Ga", 0.8333, 0.6667, 0.1137], ["Ga", 0.8333, 0.1667, 0.1137], ["N", 0.1667, 0.6667, 0.1278], ["N", 0.3333, 1.0, 0.1278], ["N", 0.1667, 0.1667, 0.1278], ["N", 0.3333, 0.5, 0.1278], ["N", 0.5, 0.8333, 0.1278], ["N", 0.5, 0.3333, 0.1278], ["N", 0.6667, 0.6667, 0.1278], ["N", 0.8333, 1.0, 0.1278], ["N", 0.6667, 0.1667, 0.1278], ["N", 0.8333, 0.5, 0.1278], ["N", 0.0, 0.8333, 0.1278], ["N", 1.0, 0.3333, 0.1278], ["Ga", 0.1667, 0.6667, 0.1706], ["Ga", 0.3333, 1.0, 0.1706], ["Ga", 0.1667, 0.1667, 0.1706], ["Ga", 0.3333, 0.5, 0.1706], ["Ga", 0.5, 0.8333, 0.1706], ["Ga", 0.5, 0.3333, 0.1706], ["Ga", 0.6667, 0.6667, 0.1706], ["Ga", 0.8333, 1.0, 0.1706], ["Ga", 0.6667, 0.1667, 0.1706], ["Ga", 0.8333, 0.5, 0.1706], ["Ga", 0.0, 0.8333, 0.1706], ["Ga", 1.0, 0.3333, 0.1706], ["N", 0.0, 0.5, 0.1846], ["N", 0.1667, 0.8333, 0.1846], ["N", 0.0, 0.0, 0.1846], ["N", 0.1667, 0.3333, 0.1846], ["N", 0.3333, 0.6667, 0.1846], ["N", 0.3333, 0.1667, 0.1846], ["N", 0.5, 0.5, 0.1846], ["N", 0.6667, 0.8333, 0.1846], ["N", 0.5, 0.0, 0.1846], ["N", 0.6667, 0.3333, 0.1846], ["N", 0.8333, 0.6667, 0.1846], ["N", 0.8333, 0.1667, 0.1846], ["Ga", 0.0, 0.5, 0.2275], ["Ga", 0.1667, 0.8333, 0.2275], ["Ga", 0.0, 0.0, 0.2275], ["Ga", 0.1667, 0.3333, 0.2275], ["Ga", 0.3333, 0.6667, 0.2275], ["Ga", 0.3333, 0.1667, 0.2275], ["Ga", 0.5, 0.5, 0.2275], ["Ga", 0.6667, 0.8333, 0.2275], ["Ga", 0.5, 0.0, 0.2275], ["Ga", 0.6667, 0.3333, 0.2275], ["Ga", 0.8333, 0.6667, 0.2275], ["Ga", 0.8333, 0.1667, 0.2275], ["N", 0.1667, 0.6667, 0.2415], ["N", 0.3333, 1.0, 0.2415], ["N", 0.1667, 0.1667, 0.2415], ["N", 0.3333, 0.5, 0.2415], ["N", 0.5, 0.8333, 0.2415], ["N", 0.5, 0.3333, 0.2415], ["N", 0.6667, 0.6667, 0.2415], ["N", 0.8333, 1.0, 0.2415], ["N", 0.6667, 0.1667, 0.2415], ["N", 0.8333, 0.5, 0.2415], ["N", 0.0, 0.8333, 0.2415], ["N", 1.0, 0.3333, 0.2415], ["H", 0.3333, 1.0, 0.2638], ["H", 0.1667, 0.1667, 0.2638], ["H", 0.3333, 0.5, 0.2638], ["H", 0.5, 0.8333, 0.2638], ["H", 0.6667, 0.6667, 0.2638], ["H", 0.6667, 0.1667, 0.2638], ["H", 0.8333, 0.5, 0.2638], ["H", 0.0, 0.8333, 0.2638], ["H", 1.0, 0.3333, 0.2638], ["O", 0.007, 0.3449, 0.8157], ["O", 0.6488, 0.046, 0.8775], ["O", 0.6846, 0.8302, 0.7634], ["Ta", 0.0052, 0.6626, 0.6747], ["O", 0.457, 0.5346, 0.7658], ["O", 0.674, 0.847, 0.6536], ["O", 0.5251, 0.1786, 0.7051], ["O", 0.1646, 0.8508, 0.8422], ["O", 0.6475, 0.3234, 0.6535], ["O", 0.4811, 0.1162, 0.8451], ["O", 0.2222, 0.2122, 0.7987], ["Ta", 0.5323, 0.0725, 0.804], ["O", 0.5944, 0.0857, 0.763], ["O", 0.2032, 0.0856, 0.739], ["Ta", 0.0476, 0.184, 0.8104], ["O", 0.0273, 0.0037, 0.8273], ["Sm", 0.3052, 0.3121, 0.7507], ["Sm", 0.7371, 0.0377, 0.9243], ["O", 0.448, 0.3862, 0.7069], ["O", 0.149, 0.8002, 0.6539], ["O", 0.3361, 0.1693, 0.6555], ["O", 0.496, 0.4603, 0.6538], ["Sm", 0.2715, 0.1011, 0.836], ["O", 0.5005, 0.6506, 0.8531], ["Ta", 0.0326, 0.1988, 0.6785], ["Ta", 0.2498, 0.7086, 0.7293], ["O", 0.9168, 0.2149, 0.7064], ["O", 0.6183, 0.8215, 0.9018], ["O", 0.964, 0.3325, 0.911], ["Ta", 0.4789, 0.484, 0.8696], ["O", 0.3554, 0.4575, 0.9019], ["O", 0.7117, 0.3747, 0.9629], ["Ta", 0.6295, 0.2619, 0.7423], ["O", 0.8103, 0.7152, 0.9596], ["O", 0.4058, 0.7804, 0.7588], ["Ta", 0.0024, 0.4079, 0.7765], ["O", 0.2158, 0.6517, 0.8216], ["O", 0.3157, 0.5753, 0.7227], ["Ta", 0.5101, 0.6962, 0.747], ["O", 0.6627, 0.5031, 0.8526], ["Sm", 0.62, 0.6819, 0.9391], ["O", 0.8336, 0.2903, 0.7581], ["Ta", 0.7653, 0.4754, 0.8187], ["O", 0.3263, 0.13, 0.9611], ["O", 0.5788, 0.9501, 0.8205], ["O", 0.4017, 0.8307, 0.8687], ["Sm", 0.3474, 0.4927, 0.6822], ["O", 0.5766, 0.7235, 0.7051], ["O", 0.0934, 0.6096, 0.7034], ["Ta", 0.5308, 0.8666, 0.6778], ["O", 0.6453, 0.5807, 0.9], ["O", 0.5415, 0.0095, 0.6532], ["Sm", 0.1926, 0.4939, 0.9288], ["O", 0.667, 0.8834, 0.9609], ["O", 0.4962, 0.2833, 0.8936], ["Ta", 0.5931, 0.8565, 0.863], ["O", 0.99, 0.0197, 0.6597], ["O", 0.9704, 0.7719, 0.7053], ["O", 0.8759, 0.1905, 0.6514], ["O", 0.993, 0.8485, 0.7765], ["Ta", 0.2203, 0.7277, 0.8567], ["Sm", 0.8016, 0.065, 0.7451], ["Ta", 0.843, 0.3665, 0.938], ["O", 0.1676, 0.0753, 0.8796], ["O", 0.9156, 0.043, 0.9055], ["O", 0.6537, 0.2871, 0.8038], ["O", 0.846, 0.6781, 0.6557], ["O", 0.7707, 0.89, 0.8482], ["O", 0.3734, 0.8344, 0.7005], ["O", 0.0127, 0.1909, 0.8535], ["Sm", 0.1396, 0.765, 0.7927], ["O", 0.3865, 0.6849, 0.655], ["Sm", 0.3628, 0.2938, 0.9327], ["O", 0.8309, 0.2, 0.9605], ["Sm", 0.8129, 0.8373, 0.8028], ["O", 0.6636, 0.0025, 0.7037], ["O", 0.1587, 0.3518, 0.6529], ["Ta", 0.0549, 0.9123, 0.7382], ["O", 0.9316, 0.526, 0.796], ["O", 0.8598, 0.5152, 0.9108], ["O", 0.0144, 0.4939, 0.9596], ["O", 0.342, 0.9913, 0.7976], ["Sm", 0.8066, 0.8185, 0.6859], ["Sm", 0.977, 0.3744, 0.8646], ["O", 0.7578, 0.3874, 0.7151], ["O", 0.1779, 0.8268, 0.7443], ["Ta", 0.8173, 0.6093, 0.8825], ["Ta", 0.981, 0.0032, 0.8723], ["O", 0.6767, 0.2076, 0.9178], ["O", 0.9203, 0.8022, 0.8827], ["O", 0.3424, 0.6566, 0.9571], ["O", 0.0925, 0.3034, 0.7677], ["O", 0.7569, 0.3244, 0.8587], ["O", 0.9571, 0.4974, 0.6532], ["O", 0.9165, 0.5802, 0.8498], ["O", 0.5102, 0.3089, 0.7577], ["O", 0.7405, 0.6073, 0.8004], ["Ta", 0.4881, 0.2955, 0.6774], ["Ta", 0.5998, 0.2012, 0.879], ["O", 0.1924, 0.3298, 0.9567], ["O", 0.1417, 0.5756, 0.8839], ["O", 0.182, 0.2773, 0.7042], ["O", 0.4964, 0.4763, 0.9601], ["O", 0.3704, 0.3366, 0.8464], ["Sm", 0.7442, 0.2251, 0.6814], ["O", 0.9168, 0.9623, 0.7237], ["O", 0.8877, 0.0619, 0.789], ["O", 0.1356, 0.5848, 0.7627]]}, "structure_after_r2scan": {"lattice_angstrom": [[9.567, 5.524, 0.0], [-9.567, 5.524, 0.0], [0.0, 0.0, 45.668]], "sites_fractional": [["Ga", 0.9966, 0.497, 0.6133], ["Ga", 0.1681, 0.8314, 0.614], ["Ga", 0.9983, 0.9995, 0.6168], ["Ga", 0.1653, 0.3345, 0.6118], ["Ga", 0.3381, 0.6685, 0.6144], ["Ga", 0.3359, 0.1684, 0.6165], ["Ga", 0.5043, 0.4966, 0.6152], ["Ga", 0.6661, 0.8338, 0.6132], ["Ga", 0.5044, 0.0019, 0.6135], ["Ga", 0.6662, 0.3337, 0.6125], ["Ga", 0.8332, 0.665, 0.6143], ["Ga", 0.8378, 0.1669, 0.6113], ["N", 0.1685, 0.6644, 0.6005], ["N", 0.3346, 0.0005, 0.6017], ["N", 0.1663, 0.1643, 0.6017], ["N", 0.3376, 0.5003, 0.6009], ["N", 0.501, 0.8348, 0.5992], ["N", 0.4983, 0.3307, 0.5993], ["N", 0.6673, 0.666, 0.6008], ["N", 0.8353, 0.9975, 0.5996], ["N", 0.6696, 0.1676, 0.5995], ["N", 0.832, 0.5007, 0.5992], ["N", 0.0015, 0.8354, 0.6014], ["N", 0.0015, 0.3363, 0.5982], ["Ga", 0.1671, 0.6662, 0.5578], ["Ga", 0.3336, 0.0006, 0.5582], ["Ga", 0.1665, 0.1654, 0.5583], ["Ga", 0.3347, 0.5006, 0.5579], ["Ga", 0.5001, 0.8335, 0.5572], ["Ga", 0.4992, 0.333, 0.5574], ["Ga", 0.6666, 0.6661, 0.5579], ["Ga", 0.834, 0.9992, 0.5573], ["Ga", 0.6668, 0.1668, 0.5571], ["Ga", 0.833, 0.5003, 0.5571], ["Ga", 1.0, 0.8341, 0.5582], ["Ga", 0.0003, 0.3344, 0.5564], ["N", 0.0, 0.5, 0.5435], ["N", 0.1667, 0.8333, 0.5435], ["N", 0.0, 0.0, 0.5435], ["N", 0.1667, 0.3333, 0.5435], ["N", 0.3333, 0.6667, 0.5435], ["N", 0.3333, 0.1667, 0.5435], ["N", 0.5, 0.5, 0.5435], ["N", 0.6667, 0.8333, 0.5435], ["N", 0.5, 0.0, 0.5435], ["N", 0.6667, 0.3333, 0.5435], ["N", 0.8333, 0.6667, 0.5435], ["N", 0.8333, 0.1667, 0.5435], ["Ga", 0.0, 0.5, 0.5006], ["Ga", 0.1667, 0.8333, 0.5006], ["Ga", 0.0, 0.0, 0.5006], ["Ga", 0.1667, 0.3333, 0.5006], ["Ga", 0.3333, 0.6667, 0.5006], ["Ga", 0.3333, 0.1667, 0.5006], ["Ga", 0.5, 0.5, 0.5006], ["Ga", 0.6667, 0.8333, 0.5006], ["Ga", 0.5, 0.0, 0.5006], ["Ga", 0.6667, 0.3333, 0.5006], ["Ga", 0.8333, 0.6667, 0.5006], ["Ga", 0.8333, 0.1667, 0.5006], ["N", 0.1667, 0.6667, 0.4866], ["N", 0.3333, 1.0, 0.4866], ["N", 0.1667, 0.1667, 0.4866], ["N", 0.3333, 0.5, 0.4866], ["N", 0.5, 0.8333, 0.4866], ["N", 0.5, 0.3333, 0.4866], ["N", 0.6667, 0.6667, 0.4866], ["N", 0.8333, 1.0, 0.4866], ["N", 0.6667, 0.1667, 0.4866], ["N", 0.8333, 0.5, 0.4866], ["N", 0.0, 0.8333, 0.4866], ["N", 1.0, 0.3333, 0.4866], ["Ga", 0.1667, 0.6667, 0.4438], ["Ga", 0.3333, 1.0, 0.4438], ["Ga", 0.1667, 0.1667, 0.4438], ["Ga", 0.3333, 0.5, 0.4438], ["Ga", 0.5, 0.8333, 0.4438], ["Ga", 0.5, 0.3333, 0.4438], ["Ga", 0.6667, 0.6667, 0.4438], ["Ga", 0.8333, 1.0, 0.4438], ["Ga", 0.6667, 0.1667, 0.4438], ["Ga", 0.8333, 0.5, 0.4438], ["Ga", 0.0, 0.8333, 0.4438], ["Ga", 1.0, 0.3333, 0.4438], ["N", 0.0, 0.5, 0.4298], ["N", 0.1667, 0.8333, 0.4298], ["N", 0.0, 0.0, 0.4298], ["N", 0.1667, 0.3333, 0.4298], ["N", 0.3333, 0.6667, 0.4298], ["N", 0.3333, 0.1667, 0.4298], ["N", 0.5, 0.5, 0.4298], ["N", 0.6667, 0.8333, 0.4298], ["N", 0.5, 0.0, 0.4298], ["N", 0.6667, 0.3333, 0.4298], ["N", 0.8333, 0.6667, 0.4298], ["N", 0.8333, 0.1667, 0.4298], ["Ga", 0.0, 0.5, 0.3869], ["Ga", 0.1667, 0.8333, 0.3869], ["Ga", 0.0, 0.0, 0.3869], ["Ga", 0.1667, 0.3333, 0.3869], ["Ga", 0.3333, 0.6667, 0.3869], ["Ga", 0.3333, 0.1667, 0.3869], ["Ga", 0.5, 0.5, 0.3869], ["Ga", 0.6667, 0.8333, 0.3869], ["Ga", 0.5, 0.0, 0.3869], ["Ga", 0.6667, 0.3333, 0.3869], ["Ga", 0.8333, 0.6667, 0.3869], ["Ga", 0.8333, 0.1667, 0.3869], ["N", 0.1667, 0.6667, 0.3729], ["N", 0.3333, 1.0, 0.3729], ["N", 0.1667, 0.1667, 0.3729], ["N", 0.3333, 0.5, 0.3729], ["N", 0.5, 0.8333, 0.3729], ["N", 0.5, 0.3333, 0.3729], ["N", 0.6667, 0.6667, 0.3729], ["N", 0.8333, 1.0, 0.3729], ["N", 0.6667, 0.1667, 0.3729], ["N", 0.8333, 0.5, 0.3729], ["N", 0.0, 0.8333, 0.3729], ["N", 1.0, 0.3333, 0.3729], ["H", 0.3333, 1.0, 0.3505], ["H", 0.1667, 0.1667, 0.3505], ["H", 0.3333, 0.5, 0.3505], ["H", 0.5, 0.8333, 0.3505], ["H", 0.6667, 0.6667, 0.3505], ["H", 0.6667, 0.1667, 0.3505], ["H", 0.8333, 0.5, 0.3505], ["H", 0.0, 0.8333, 0.3505], ["H", 1.0, 0.3333, 0.3505], ["Ga", 0.9981, 0.5011, 0.9999], ["Ga", 0.1669, 0.8329, 0.0061], ["Ga", 0.0013, 0.0014, 0.0051], ["Ga", 0.1667, 0.3326, 0.9968], ["Ga", 0.3382, 0.6641, 0.9979], ["Ga", 0.3335, 0.1632, 0.9988], ["Ga", 0.4913, 0.4892, 0.9992], ["Ga", 0.6694, 0.8386, 0.9991], ["Ga", 0.5028, 0.9984, 0.0067], ["Ga", 0.6671, 0.3393, 0.0011], ["Ga", 0.82, 0.6655, 0.9956], ["Ga", 0.8353, 0.1739, 0.9992], ["N", 0.1696, 0.6671, 0.0132], ["N", 0.3345, 0.9976, 0.0152], ["N", 0.1678, 0.1672, 0.0139], ["N", 0.3288, 0.4958, 0.0141], ["N", 0.4986, 0.8312, 0.0151], ["N", 0.4968, 0.3275, 0.0148], ["N", 0.6562, 0.6647, 0.014], ["N", 0.8365, 0.0058, 0.0138], ["N", 0.6663, 0.1688, 0.0146], ["N", 0.8362, 0.5096, 0.0143], ["N", 0.9982, 0.8319, 0.0131], ["N", 0.0026, 0.3361, 0.0138], ["Ga", 0.1675, 0.6645, 0.0567], ["Ga", 0.3339, 0.0014, 0.0582], ["Ga", 0.1682, 0.1692, 0.0567], ["Ga", 0.3329, 0.4989, 0.056], ["Ga", 0.4993, 0.8307, 0.0574], ["Ga", 0.4999, 0.3336, 0.0568], ["Ga", 0.6644, 0.6654, 0.0559], ["Ga", 0.8323, 0.0008, 0.057], ["Ga", 0.6682, 0.1689, 0.0575], ["Ga", 0.8343, 0.5025, 0.0563], ["Ga", 0.9973, 0.8312, 0.0573], ["Ga", 0.0017, 0.3339, 0.0561], ["N", 0.0, 0.5, 0.0709], ["N", 0.1667, 0.8333, 0.0709], ["N", 0.0, 0.0, 0.0709], ["N", 0.1667, 0.3333, 0.0709], ["N", 0.3333, 0.6667, 0.0709], ["N", 0.3333, 0.1667, 0.0709], ["N", 0.5, 0.5, 0.0709], ["N", 0.6667, 0.8333, 0.0709], ["N", 0.5, 0.0, 0.0709], ["N", 0.6667, 0.3333, 0.0709], ["N", 0.8333, 0.6667, 0.0709], ["N", 0.8333, 0.1667, 0.0709], ["Ga", 0.0, 0.5, 0.1137], ["Ga", 0.1667, 0.8333, 0.1137], ["Ga", 0.0, 0.0, 0.1137], ["Ga", 0.1667, 0.3333, 0.1137], ["Ga", 0.3333, 0.6667, 0.1137], ["Ga", 0.3333, 0.1667, 0.1137], ["Ga", 0.5, 0.5, 0.1137], ["Ga", 0.6667, 0.8333, 0.1137], ["Ga", 0.5, 0.0, 0.1137], ["Ga", 0.6667, 0.3333, 0.1137], ["Ga", 0.8333, 0.6667, 0.1137], ["Ga", 0.8333, 0.1667, 0.1137], ["N", 0.1667, 0.6667, 0.1278], ["N", 0.3333, 1.0, 0.1278], ["N", 0.1667, 0.1667, 0.1278], ["N", 0.3333, 0.5, 0.1278], ["N", 0.5, 0.8333, 0.1278], ["N", 0.5, 0.3333, 0.1278], ["N", 0.6667, 0.6667, 0.1278], ["N", 0.8333, 1.0, 0.1278], ["N", 0.6667, 0.1667, 0.1278], ["N", 0.8333, 0.5, 0.1278], ["N", 0.0, 0.8333, 0.1278], ["N", 1.0, 0.3333, 0.1278], ["Ga", 0.1667, 0.6667, 0.1706], ["Ga", 0.3333, 1.0, 0.1706], ["Ga", 0.1667, 0.1667, 0.1706], ["Ga", 0.3333, 0.5, 0.1706], ["Ga", 0.5, 0.8333, 0.1706], ["Ga", 0.5, 0.3333, 0.1706], ["Ga", 0.6667, 0.6667, 0.1706], ["Ga", 0.8333, 1.0, 0.1706], ["Ga", 0.6667, 0.1667, 0.1706], ["Ga", 0.8333, 0.5, 0.1706], ["Ga", 0.0, 0.8333, 0.1706], ["Ga", 1.0, 0.3333, 0.1706], ["N", 0.0, 0.5, 0.1846], ["N", 0.1667, 0.8333, 0.1846], ["N", 0.0, 0.0, 0.1846], ["N", 0.1667, 0.3333, 0.1846], ["N", 0.3333, 0.6667, 0.1846], ["N", 0.3333, 0.1667, 0.1846], ["N", 0.5, 0.5, 0.1846], ["N", 0.6667, 0.8333, 0.1846], ["N", 0.5, 0.0, 0.1846], ["N", 0.6667, 0.3333, 0.1846], ["N", 0.8333, 0.6667, 0.1846], ["N", 0.8333, 0.1667, 0.1846], ["Ga", 0.0, 0.5, 0.2275], ["Ga", 0.1667, 0.8333, 0.2275], ["Ga", 0.0, 0.0, 0.2275], ["Ga", 0.1667, 0.3333, 0.2275], ["Ga", 0.3333, 0.6667, 0.2275], ["Ga", 0.3333, 0.1667, 0.2275], ["Ga", 0.5, 0.5, 0.2275], ["Ga", 0.6667, 0.8333, 0.2275], ["Ga", 0.5, 0.0, 0.2275], ["Ga", 0.6667, 0.3333, 0.2275], ["Ga", 0.8333, 0.6667, 0.2275], ["Ga", 0.8333, 0.1667, 0.2275], ["N", 0.1667, 0.6667, 0.2415], ["N", 0.3333, 1.0, 0.2415], ["N", 0.1667, 0.1667, 0.2415], ["N", 0.3333, 0.5, 0.2415], ["N", 0.5, 0.8333, 0.2415], ["N", 0.5, 0.3333, 0.2415], ["N", 0.6667, 0.6667, 0.2415], ["N", 0.8333, 1.0, 0.2415], ["N", 0.6667, 0.1667, 0.2415], ["N", 0.8333, 0.5, 0.2415], ["N", 0.0, 0.8333, 0.2415], ["N", 1.0, 0.3333, 0.2415], ["H", 0.3333, 1.0, 0.2638], ["H", 0.1667, 0.1667, 0.2638], ["H", 0.3333, 0.5, 0.2638], ["H", 0.5, 0.8333, 0.2638], ["H", 0.6667, 0.6667, 0.2638], ["H", 0.6667, 0.1667, 0.2638], ["H", 0.8333, 0.5, 0.2638], ["H", 0.0, 0.8333, 0.2638], ["H", 1.0, 0.3333, 0.2638], ["O", 0.9616, 0.3257, 0.8132], ["O", 0.6395, 0.0512, 0.8769], ["O", 0.6715, 0.8176, 0.7616], ["Ta", 0.0048, 0.6603, 0.6743], ["O", 0.4495, 0.5286, 0.768], ["O", 0.6619, 0.8378, 0.6534], ["O", 0.4923, 0.1506, 0.7059], ["O", 0.1579, 0.8572, 0.843], ["O", 0.6495, 0.3213, 0.6522], ["O", 0.4737, 0.116, 0.8443], ["O", 0.1958, 0.2224, 0.7989], ["Ta", 0.5192, 0.066, 0.8037], ["O", 0.5823, 0.0826, 0.7627], ["O", 0.1875, 0.0729, 0.7417], ["Ta", 0.015, 0.1744, 0.8106], ["O", 0.013, 0.0031, 0.8279], ["Sm", 0.2791, 0.3085, 0.7505], ["Sm", 0.7307, 0.0428, 0.9244], ["O", 0.4382, 0.3873, 0.7085], ["O", 0.1502, 0.7996, 0.6542], ["O", 0.3551, 0.1887, 0.6566], ["O", 0.512, 0.4763, 0.6554], ["Sm", 0.2633, 0.1116, 0.8346], ["O", 0.4959, 0.6592, 0.8504], ["Ta", 0.0234, 0.186, 0.6772], ["Ta", 0.2343, 0.6947, 0.7307], ["O", 0.9098, 0.2059, 0.705], ["O", 0.5989, 0.822, 0.9017], ["O", 0.9503, 0.3342, 0.91], ["Ta", 0.4739, 0.4964, 0.8686], ["O", 0.3535, 0.4721, 0.9017], ["O", 0.7041, 0.3801, 0.9631], ["Ta", 0.5929, 0.2456, 0.7405], ["O", 0.7923, 0.7192, 0.9608], ["O", 0.389, 0.7661, 0.7607], ["Ta", 0.9653, 0.3953, 0.774], ["O", 0.1695, 0.6167, 0.8309], ["O", 0.2961, 0.5551, 0.7256], ["Ta", 0.4931, 0.683, 0.7476], ["O", 0.6557, 0.5152, 0.8519], ["Sm", 0.5856, 0.6731, 0.9394], ["O", 0.8055, 0.3053, 0.7498], ["Ta", 0.7453, 0.467, 0.8183], ["O", 0.3084, 0.1144, 0.9613], ["O", 0.564, 0.9417, 0.8206], ["O", 0.3895, 0.8287, 0.8696], ["Sm", 0.3359, 0.4866, 0.6819], ["O", 0.5505, 0.7068, 0.7044], ["O", 0.0795, 0.5965, 0.7046], ["Ta", 0.5159, 0.8531, 0.6779], ["O", 0.6376, 0.5881, 0.8992], ["O", 0.5337, 0.0016, 0.6536], ["Sm", 0.1846, 0.4985, 0.9298], ["O", 0.6547, 0.8883, 0.9622], ["O", 0.4823, 0.2801, 0.8922], ["Ta", 0.5831, 0.8613, 0.8627], ["O", 0.9834, 0.0089, 0.6588], ["O", 0.9667, 0.7637, 0.7056], ["O", 0.8681, 0.1794, 0.6504], ["O", 0.9738, 0.8351, 0.7775], ["Ta", 0.2038, 0.735, 0.8615], ["Sm", 0.7953, 0.0617, 0.7454], ["Ta", 0.8336, 0.372, 0.9373], ["O", 0.1627, 0.087, 0.8807], ["O", 0.9154, 0.0454, 0.9073], ["O", 0.6411, 0.2795, 0.8038], ["O", 0.8467, 0.6715, 0.6551], ["O", 0.7645, 0.8965, 0.8511], ["O", 0.3596, 0.8166, 0.7019], ["O", 0.0002, 0.1956, 0.8536], ["Sm", 0.1203, 0.7501, 0.7956], ["O", 0.3744, 0.6833, 0.6541], ["Sm", 0.3293, 0.2695, 0.9297], ["O", 0.8249, 0.2098, 0.961], ["Sm", 0.7862, 0.8184, 0.8043], ["O", 0.6518, 0.9864, 0.7038], ["O", 0.1484, 0.3403, 0.652], ["Ta", 0.0423, 0.8995, 0.7394], ["O", 0.9103, 0.5194, 0.795], ["O", 0.8478, 0.519, 0.9105], ["O", 0.0058, 0.5011, 0.9597], ["O", 0.3301, 0.9853, 0.7975], ["Sm", 0.788, 0.7981, 0.687], ["Sm", 0.9766, 0.3991, 0.8623], ["O", 0.6868, 0.3845, 0.7087], ["O", 0.1627, 0.8105, 0.7461], ["Ta", 0.8092, 0.6165, 0.8823], ["Ta", 0.9742, 0.0096, 0.8728], ["O", 0.667, 0.2153, 0.9177], ["O", 0.9187, 0.8092, 0.8826], ["O", 0.3532, 0.6561, 0.9588], ["O", 0.0309, 0.2674, 0.7652], ["O", 0.744, 0.333, 0.8581], ["O", 0.9639, 0.4975, 0.6527], ["O", 0.9045, 0.5878, 0.8486], ["O", 0.4747, 0.2809, 0.7599], ["O", 0.7088, 0.5836, 0.7976], ["Ta", 0.5078, 0.3162, 0.6802], ["Ta", 0.5902, 0.203, 0.8783], ["O", 0.1699, 0.3185, 0.9571], ["O", 0.1212, 0.6002, 0.8913], ["O", 0.1701, 0.2632, 0.7034], ["O", 0.4724, 0.4551, 0.96], ["O", 0.3656, 0.3487, 0.8457], ["Sm", 0.7292, 0.2068, 0.6811], ["O", 0.9082, 0.9516, 0.7239], ["O", 0.8497, 0.0421, 0.7923], ["O", 0.121, 0.5658, 0.7648]]}, "definitions": "The barrier for holes is the channel's valence edge less the insulator's, and that for electrons is the insulator's conduction edge less the channel's. By our own rule, the glass's valence edge passes over one filled level for every 20 anions, which in oxides usually puts it 0.2 to 0.7 eV under the highest, and with nitrogen can put it further. Its conduction edge passes over up to as many empty levels that are spread over fewer than ten atoms.", "run_times": ["r²SCAN and HSE06 on the channel's crystal in our DFT code (4 atoms): 11 s on 16 vCPUs (Intel Xeon).", "melt, quench and vibrations of the glass with PET-MAD, 6 runs (93 atoms): 1,441 to 2,507 s each on 4 vCPUs (AMD EPYC).", "r²SCAN relaxation of the glass in our DFT code, 6 runs (93 atoms): 214 to 911 s each on 16 vCPUs (Intel Xeon).", "levels of the glass in our DFT code, once with HSE06 and twice with dielectric-dependent PBE0, 6 runs (93 atoms): 222 to 548 s each on 16 vCPUs (AMD EPYC, Intel Xeon).", "melt and quench of the insulator on the channel with PET-MAD, 10 runs (276 atoms): 1,202 to 2,524 s each on 16 vCPUs (AMD EPYC).", "r²SCAN relaxation of the stack in our DFT code, 10 runs (366 atoms): 435 to 1,155 s each on 16 vCPUs (Intel Xeon)."]}